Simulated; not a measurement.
{"formula": "CeRuH5", "space_group": "Immm", "property": "band gap", "method": {"name": "HSE06, without phonons or spin–orbit coupling", "program": "dft", "known_error": "We have no test on such magnets, and in our tests on 44 magnetic insulators of 3d metals HSE06 missed the measured gap by 0.7 eV on average."}, "notes": ["The least direct gap is taken within one spin.", "Whether the gap is direct is judged in the zone of the magnetic cell, which is 4 times as large as the crystal's primitive cell and folds its bands.", "The remaining notes are on the crystal's structure and ground state.", "The crystal lies 48 meV per atom above another structure of this formula, one built by analogy with a form of CeCoH₅, in space group Cc.", "r²SCAN leaves the 4f electron of trivalent Ce at the Fermi level, which can make an insulator a metal. A partly filled 4f shell has several states in r²SCAN, and a calculation can end in one that is up to 0.1 eV per atom above the lowest.", "r²SCAN can give a metal moments that are too large, or that the real one lacks, and can choose the wrong order."], "caution": "The crystal's structure or ground state is in some doubt; see the notes after the results.", "structure": {"cell": {"a": 3.72, "b": 4.991, "c": 6.879}, "sites": [["Ce", "2a", 0, 0, 0], ["Ru", "2c", 0.5, 0.5, 0], ["H", "2d", 0.5, 0, 0.5], ["H", "8l", 0, 0.2497, 0.3343]], "relaxed_in": "r²SCAN", "starting_structure": "a calculated one from the Alexandria database"}, "values": {"band_gap_eV": 1.3, "gap_type": "indirect", "least_direct_gap_eV": 1.56, "sizes_of_the_largest_moments_within_atomic_spheres_μB": {"Ce": 0.95}}, "ground_state": {"method": "r²SCAN", "program": "dft", "energy_above_hull_meV_per_atom": 48, "band_gap_eV": 0.0, "magnetic_order": "ferrimagnetic", "kind_of_order_is_decided_in_this_method": false}, "notes_on_the_results": {"notes": ["Both edges belong to the majority spin.", "The structure was relaxed as a metal's, since r²SCAN leaves it no gap.", "The remaining notes are on the crystal's structure and ground state.", "The magnetic order is undecided, since the lowest states are too close to rank with confidence."]}, "run_times": {"this_property": ["HSE06 single point with band energies, 2 runs (28 atoms, 72 k-points, spin-polarised): 47 min (bands at 8 k-points) and 56 min (bands at 7 k-points) on 16 vCPUs (AMD EPYC)."]}}